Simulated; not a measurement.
{"formula": "C12H24Ca2N6NiO24", "space_group": "P-1", "property": "orbital make-up of the electronic states", "method": {"name": "r²SCAN+U+rVV10 (U = 2.4 eV on Ni), with Löwdin's projections of the states", "program": "our DFT code", "known_error": "In our tests on eleven compounds of Cr to Ni, VASP's U, which acts on other orbitals than our DFT code's, gave the d states 1 to 9 points more of the valence edge, in one made the lowest empty state another band's, and moved the d states' centre up by up to 0.4 eV and the anion's p down by up to 0.6 in the five where those were compared, while another choice of orbitals often changes a share by 10 to 60% of itself."}, "notes": ["Our DFT code projects the states on free atoms' orbitals, made orthogonal by Löwdin's method, and our own script averages over energy, so counts and shares are approximate.", "A shell's centre is the mean energy of the middle 80% of its filled states, over all its element's atoms, and its marks are the means around their 10% and 90% points. Its count includes its share of the bonds, so a formally empty shell has one too.", "What a shell has below the lowest energy that is counted, as in the 2s bands of N, O and F, is left out, so its count can be short.", "Energies are from the valence-band top, and states are counted down to −12 eV. A shell may have gaps between its marks, so its centre is a mean and needn't be a level. Weight in a distant band can pull a mark far out, and the centre too.", "The U lowers the filled states of the shell that it acts on and raises the empty ones, so these figures depend on its size.", "The shares of the highest filled and the lowest empty state are means over any states that are degenerate with them. Those within 0.3 eV can differ, since a flatter band nearby can outweigh that state.", "The rest of the states lies in shells that aren't named, such as most elements' outer s, or in no orbital, as between the atoms. Most metals' empty p shells aren't projected on, so their neighbours' counts and shares take in part of that weight.", "The empty d shell of Ca is projected on for the shares, and not for the counts.", "The d shell of Ca is wide enough to take in part of the neighbours' states, so its weight in the filled states can be too high.", "The remaining notes are on the crystal's structure and ground state.", "In our tests on oxides of divalent Mn or Ni, the gap in r²SCAN with a U was mostly too narrow, by up to 1.8 eV.", "r²SCAN+U+rVV10 can choose the wrong magnetic order, or give one to a crystal that really has none."], "caution": "The crystal's structure or ground state is in some doubt; see the notes after the results.", "values": {"filled_shells": {"Ni 3d": {"electrons_per_atom": 8.2, "centre_eV": -2.26, "lower_mark_eV": -5.0, "upper_mark_eV": -0.7}, "C 2p": {"electrons_per_atom": 2.1, "centre_eV": -5.58, "lower_mark_eV": -9.1, "upper_mark_eV": -1.4}, "O 2p": {"electrons_per_atom": 4.8, "centre_eV": -3.83, "lower_mark_eV": -8.0, "upper_mark_eV": -1.2}, "N 2p": {"electrons_per_atom": 2.8, "centre_eV": -5.44, "lower_mark_eV": -8.6, "upper_mark_eV": -1.6}, "H 1s": {"electrons_per_atom": 0.4, "centre_eV": -7.02, "lower_mark_eV": -8.7, "upper_mark_eV": -4.2}}, "shares_within_0.3_eV_of_the_valence_band_top_percent": {"O 2p": 47, "Ni 3d": 25, "N 2p": 14, "C 2p": 5, "H 1s": 1, "the rest": 7}, "shares_within_0.3_eV_of_the_conduction_band_bottom_percent": {"N 2p": 48, "C 2p": 41, "O 2p": 7, "Ni 3d": 1, "the rest": 3}, "shares_of_the_highest_filled_state_percent": {"O 2p": 28, "N 2p": 26, "Ni 3d": 25, "C 2p": 9, "H 1s": 2, "the rest": 10}, "shares_of_the_lowest_empty_state_percent": {"N 2p": 46, "C 2p": 43, "O 2p": 7, "the rest": 3}, "other_spins_edge_below_the_valence_band_top_eV": 0.74, "other_spins_edge_above_the_conduction_band_bottom_eV": 0.02, "top_and_bottom_have_opposite_spins": false}, "structure": {"cell": {"a": 6.5, "b": 7.725, "c": 13.454, "alpha": 79.62, "beta": 84.42, "gamma": 77.01}, "sites": [["Ca", "2i", 0.1435, 0.3392, 0.4061], ["Ni", "1a", 0, 0, 0], ["C", "2i", 0.0338, 0.9418, 0.2112], ["C", "2i", 0.1534, 0.1328, 0.8045], ["C", "2i", 0.2188, 0.2439, 0.617], ["C", "2i", 0.2652, 0.2221, 0.7264], ["C", "2i", 0.3593, 0.1906, 0.9192], ["C", "2i", 0.4661, 0.2847, 0.8404], ["O", "2i", -0.0034, 0.4717, 0.11], ["O", "2i", 0.0569, 0.665, 0.7363], ["O", "2i", 0.09, 0.9186, 0.3002], ["O", "2i", 0.1038, 0.3904, 0.5797], ["O", "2i", 0.1207, 0.019, 0.1336], ["O", "2i", 0.1504, 0.8069, 0.5147], ["O", "2i", 0.1757, 0.5007, 0.2323], ["O", "2i", 0.2048, 0.751, 1.0039], ["O", "2i", 0.3063, 0.1231, 0.5658], ["O", "2i", 0.3627, 0.1025, 0.3318], ["O", "2i", 0.3938, 0.7224, 0.8244], ["O", "2i", 0.4562, 0.44, 0.4047], ["N", "2i", 0.0391, 0.4369, 0.1997], ["N", "2i", 0.2032, 0.1184, 0.9003], ["N", "2i", 0.418, 0.3008, 0.7448], ["H", "2i", 0.142, 0.8361, 0.4415], ["H", "2i", 0.1382, 0.6485, 0.0259], ["H", "2i", 0.1893, 0.9088, 0.5355], ["H", "2i", 0.2774, 0.737, 0.9367], ["H", "2i", 0.2753, 0.0257, 0.311], ["H", "2i", 0.2841, 0.703, 0.7857], ["H", "2i", 0.3949, 0.1782, 0.9975], ["H", "2i", 0.4116, 0.6503, 0.1452], ["H", "2i", 0.4765, 0.023, 0.3714], ["H", "2i", 0.4185, 0.616, 0.5583], ["H", "2i", 0.4972, 0.5329, 0.3504], ["H", "2i", 0.4898, 0.7795, 0.7761]], "relaxed_in": "r²SCAN+U+rVV10 (U = 2.4 eV on Ni)", "starting_structure": "a measured one from the Crystallography Open Database"}, "ground_state": {"method": "r²SCAN+U+rVV10", "program": "our DFT code", "energy_above_hull_meV_per_atom": 239, "magnetic_order": "ferromagnetic", "kind_of_order_is_decided_in_this_method": false}, "notes_on_the_results": {"notes": ["The remaining notes are on the crystal's structure and ground state.", "Its volume ends 6% smaller than in the measured structure from which it began. The calculation leaves out thermal and zero-point expansion.", "The magnetic order is undecided, since the lowest states are too close to rank with confidence."]}, "run_times": {"this_property": ["Our DFT code, r²SCAN+U+rVV10 single point with density of states, 2 runs (69 atoms, 48 k-points, 360-point k-mesh for the density of states, spin-polarised): 12 to 15 min each on 16 vCPUs (Intel Xeon).", "Of these, the runs added for the analysis of the shells (methods run: r²SCAN+U+rVV10) used 3.9 vCPU-hours.", "Of these, the runs added for the analysis of the band edges (methods run: r²SCAN+U+rVV10) used 3.2 vCPU-hours.", "A calculation may also rest on runs that weren't added for it."]}}